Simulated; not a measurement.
{"material": "amorphous Zr₆₁Ta₃₉ oxide", "family": "amorphous high-κ oxides", "design": {"base": "Zr", "second": "Ta", "second_percent": 39, "third": null, "third_percent": 0, "fourth": null, "fourth_percent": 0, "nitrogen": 0}, "nominal_atomic_percent": {"O": 68.7, "Ta": 12.21, "Zr": 19.09}, "method": "One cell of this glass, which learned potentials quenched from the melt and DFT then relaxed. One cell's values scatter about the glass's. Springs kept the hot anions from pairing. So fast a quench leaves more disorder than a real glass has, and the composition may really crystallise or unmix. VASP then calculated the cells in r²SCAN+rVV10 at one k-point, without spin. A cell counts as relaxed if no force is over 0.15 eV/Å. A learned potential proposes how the ions follow a strain or a field, and directions in which it slides are pinned. That can leave one cell's modulus a fifth too high. The moduli are Voigt's averages, an upper bound. Neighbours are counted within 1.32 times the cation's usual distance to its three nearest anions, and their means are over the cations. The mean bond length averages each kind of bond's median. The formation energy is from the elements' crystals and molecules, whose runs had their own cutoff and k-meshes, with no correction. The electrons' responses are plain r²SCAN's. The spectrum is of independent electrons on a finer mesh, with the empty bands raised by HSE06's shift. Tauc's line is fitted where α is 30,000 to 200,000 per cm, and no gap is given where it ends well below the cells' lowest transitions. The index is at 633 nm, from ε∞ in a finite field, with that spectrum's dispersion.", "check_against_measurements": {"summary": "Against measurements on dense films and bulk glasses of oxides and oxynitrides, this method's mean error, and its root-mean-square error in a change, were: density 1% low and 5% (45 cases); Young's modulus 18% low and 21% (29 cases); index 1% high and 3% (34 cases); dielectric constant κ 3% low and 37% (76 cases); Tauc gap 13% low and 23% (31 cases, and 1 with no value). Over amorphous materials of all sorts, they were 1% high and 2% for 50 bond lengths, and 1% high and 13% for 53 coordination numbers. No formation energy or thermal conductivity was compared.", "properties": {"density": {"bar": "met", "least_change_taken_as_resolved": "12%"}, "Young's modulus": {"bar": "missed, with an error in a change of 21% (23% among films), against a bar of 11% and 64% for predicting no change", "least_change_taken_as_resolved": "26%"}, "refractive index": {"bar": "missed, with an error in a change of 4.1% among films, against a bar of 3.5% and 19% for predicting no change", "least_change_taken_as_resolved": "7%"}, "dielectric constant κ": {"bar": "missed, with an error in a change of 37% (45% among films), against a bar of 15% and 90% for predicting no change", "least_change_taken_as_resolved": "57%"}, "Tauc gap": {"bar": "missed, with an error in a change of 23%, against a bar of 9% and 39% for predicting no change", "least_change_taken_as_resolved": "26%"}, "mean bond length": {"bar": "missed, with an error in a change of 2.7% among films, against a bar of 2% and 22% for predicting no change", "least_change_taken_as_resolved": "4%"}, "mean coordination number": {"bar": "missed, with an error in a change of 13% (15% among films), against a bar of 10% and 69% for predicting no change", "least_change_taken_as_resolved": "17%"}}}, "known_limit": "In the comparison with measurements, five of nine films with much La or Zr had a calculated κ of 1.6 to 1.8 times the measured one, though two of LaLuO₃ had a third too little. So a rise in κ that comes from adding either may not be real.", "atoms_in_the_cell": {"O": 68, "Ta": 12, "Zr": 19}, "density_g_per_cm3": 6.443, "youngs_modulus_gpa": 97.939, "mean_coordination": 6.226, "mean_bond_length_angstrom": 2.082, "formation_energy_ev_per_atom": -3.412, "static_dielectric_constant": 23.338, "refractive_index": 2.155, "tauc_gap_ev": 4.979, "bulk_modulus_gpa": 90.879, "shear_modulus_gpa": 37.087, "electronic_dielectric_constant": 4.471, "hse06_gap_between_levels_at_gamma_ev": 4.838, "failures": [], "structure_from_the_learned_potential": {"cubic_cell_side_angstrom": 10.906, "positions_angstrom": {"O": [[4.731, 9.225, 9.734], [1.744, 6.159, 0.7], [9.28, 9.225, 2.608], [1.866, 2.54, 3.644], [9.042, 1.041, 6.051], [2.785, 0.412, 9.814], [1.703, 9.481, 4.944], [7.942, 9.096, 8.589], [3.245, 1.29, 1.153], [10.449, 0.885, 3.743], [3.739, 6.783, 6.181], [10.431, 5.922, 9.367], [9.319, 6.843, 3.631], [5.393, 8.337, 7.489], [9.702, 3.937, 4.116], [10.079, 9.248, 5.493], [2.319, 4.772, 7.676], [2.932, 3.749, 1.293], [0.42, 4.801, 6.129], [4.25, 6.009, 8.999], [4.666, 9.492, 5.196], [0.668, 4.729, 2.504], [6.852, 7.83, 2.004], [10.736, 7.405, 1.551], [1.957, 7.524, 3.05], [8.96, 6.34, 6.705], [4.472, 0.441, 7.68], [1.642, 7.285, 7.649], [3.353, 2.993, 9.367], [7.656, 5.769, 9.315], [0.692, 3.875, 10.392], [1.159, 2.009, 8.423], [8.846, 8.095, 10.7], [6.156, 0.446, 10.077], [2.501, 9.545, 7.596], [5.919, 3.737, 9.129], [2.259, 5.149, 4.389], [6.322, 5.895, 5.901], [6.6, 10.8, 6.591], [4.498, 4.601, 3.112], [0.13, 9.695, 10.906], [0.746, 0.046, 6.837], [3.389, 0.252, 3.82], [4.605, 3.747, 6.581], [3.903, 6.612, 1.632], [7.484, 3.495, 5.12], [0.945, 9.854, 2.517], [0.434, 2.32, 5.691], [5.173, 2.221, 4.232], [2.903, 1.295, 6.096], [8.609, 1.669, 2.171], [5.962, 3.089, 1.023], [2.336, 8.267, 10.068], [10.447, 8.728, 8.255], [9.761, 3.271, 7.858], [6.868, 5.442, 3.514], [5.611, 0.658, 1.717], [7.411, 0.377, 4.133], [4.808, 7.467, 3.857], [8.226, 3.047, 10.644], [6.071, 5.631, 0.682], [3.5, 9.34, 1.569], [0.402, 1.446, 0.761], [7.266, 8.276, 5.242], [8.666, 10.812, 0.28], [0.694, 7.293, 5.468], [8.815, 5.701, 1.088], [9.639, 0.468, 8.716]], "Ta": [[2.633, 5.349, 2.285], [2.01, 6.025, 6.184], [8.72, 7.578, 1.648], [5.563, 7.65, 5.705], [5.665, 6.379, 2.342], [9.52, 9.805, 9.815], [7.003, 4.437, 10.463], [0.696, 3.826, 4.41], [10.337, 1.571, 7.34], [0.741, 8.87, 6.753], [4.238, 4.241, 8.371], [2.551, 0.547, 7.908]], "Zr": [[7.241, 1.464, 0.669], [10.786, 5.365, 0.675], [8.131, 10.086, 5.447], [8.451, 5.552, 4.922], [3.566, 7.864, 8.629], [1.647, 8.353, 0.941], [3.324, 9.089, 3.613], [4.789, 0.575, 5.504], [6.125, 10.093, 8.464], [1.477, 0.74, 4.607], [1.966, 2.231, 10.779], [5.61, 4.149, 4.89], [0.415, 4.345, 8.446], [0.046, 8.312, 3.696], [8.65, 1.997, 4.159], [4.369, 10.681, 0.294], [4.472, 2.448, 2.244], [10.247, 0.176, 1.785], [8.886, 7.038, 8.515]]}}, "structure_relaxed_by_dft": {"cubic_cell_side_angstrom": 10.876, "positions_angstrom": {"O": [[4.788, 9.188, 9.759], [1.689, 6.129, 0.676], [9.213, 9.213, 2.635], [1.898, 2.512, 3.616], [8.983, 1.041, 6.004], [2.773, 0.392, 9.815], [1.742, 9.452, 4.981], [7.954, 9.064, 8.557], [3.231, 1.276, 1.187], [10.409, 0.926, 3.73], [3.827, 6.532, 5.972], [10.419, 5.88, 9.325], [9.264, 6.821, 3.598], [5.359, 8.289, 7.471], [9.647, 3.924, 4.119], [10.069, 9.238, 5.478], [2.335, 4.733, 7.655], [2.934, 3.733, 1.252], [0.455, 4.755, 6.089], [4.223, 5.983, 9.0], [4.609, 9.453, 5.251], [0.629, 4.649, 2.45], [6.799, 7.853, 1.921], [10.668, 7.358, 1.55], [1.924, 7.488, 3.064], [8.989, 6.332, 6.662], [4.494, 0.454, 7.67], [1.798, 7.284, 7.581], [3.358, 2.884, 9.29], [7.615, 5.799, 9.26], [0.683, 3.843, 10.368], [1.131, 2.027, 8.383], [8.83, 8.076, 10.683], [6.138, 0.489, 10.023], [2.514, 9.558, 7.642], [5.934, 3.76, 9.194], [2.204, 5.104, 4.321], [6.384, 5.883, 5.897], [6.6, 10.733, 6.561], [4.441, 4.646, 3.086], [0.136, 9.646, 0.051], [0.758, 0.053, 6.832], [3.418, 0.254, 3.805], [4.653, 3.696, 6.616], [3.822, 6.634, 1.612], [7.411, 3.516, 5.072], [0.924, 9.827, 2.584], [0.436, 2.294, 5.67], [5.133, 2.269, 4.229], [2.909, 1.286, 6.073], [8.574, 1.671, 2.163], [5.99, 3.136, 1.075], [2.336, 8.262, 10.088], [10.48, 8.681, 8.258], [9.718, 3.267, 7.785], [6.805, 5.47, 3.473], [5.607, 0.682, 1.705], [7.322, 0.383, 4.107], [4.824, 7.529, 3.799], [8.263, 3.068, 10.639], [5.954, 5.67, 0.624], [3.464, 9.326, 1.576], [0.401, 1.424, 0.774], [7.242, 8.233, 5.189], [8.641, 10.798, 0.271], [0.697, 7.263, 5.491], [8.69, 5.663, 1.024], [9.611, 0.449, 8.683]], "Ta": [[2.593, 5.324, 2.256], [2.031, 5.969, 6.149], [8.669, 7.564, 1.673], [5.529, 7.63, 5.684], [5.6, 6.403, 2.306], [9.51, 9.763, 9.809], [7.063, 4.505, 10.51], [0.675, 3.778, 4.361], [10.28, 1.55, 7.295], [0.8, 8.858, 6.756], [4.266, 4.199, 8.389], [2.565, 0.598, 7.907]], "Zr": [[7.227, 1.494, 0.631], [10.708, 5.33, 0.637], [8.112, 10.037, 5.378], [8.383, 5.532, 4.924], [3.594, 7.853, 8.7], [1.622, 8.313, 0.98], [3.315, 9.075, 3.619], [4.81, 0.591, 5.499], [6.131, 10.074, 8.447], [1.481, 0.728, 4.587], [1.963, 2.217, 10.778], [5.534, 4.206, 4.888], [0.436, 4.278, 8.411], [0.019, 8.259, 3.728], [8.57, 2.013, 4.136], [4.36, 10.653, 0.317], [4.464, 2.452, 2.252], [10.195, 0.175, 1.802], [8.887, 7.029, 8.472]]}}, "run_times": ["melt and quench on the learned potential PET-MAD-S 1.6 (with VASP's single points, to correct its pressure), 6 runs (99 atoms): 3,166 to 7,457 s each on 4 vCPUs (AMD EPYC, Intel Xeon).", "r²SCAN+rVV10 relaxation in VASP, 6 runs (99 atoms): 291 to 1,037 s each on 16 vCPUs (AMD EPYC, Intel Xeon).", "r²SCAN response to a field in VASP, 4 runs (99 atoms): 1,394 to 2,929 s each on 16 vCPUs (AMD EPYC, Intel Xeon).", "r²SCAN+rVV10 force constants in VASP, 4 runs (99 atoms): 542 to 751 s each on 16 vCPUs (AMD EPYC, Intel Xeon).", "r²SCAN+rVV10 elastic constants in VASP, 6 runs (99 atoms): 784 to 1,230 s each on 16 vCPUs (AMD EPYC, Intel Xeon).", "HSE06 levels in VASP, 4 runs (99 atoms): 183 to 416 s each on 16 vCPUs (AMD EPYC, Intel Xeon).", "r²SCAN optical spectrum in VASP, 4 runs (99 atoms): 504 to 885 s each on 16 vCPUs (AMD EPYC, Intel Xeon)."]}